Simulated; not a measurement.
{"formula": "PuHCl3", "space_group": "P-1", "property": "magnetic ground state among collinear orders", "method": {"name": "r²SCAN+rVV10", "program": "dft", "known_error": "On compounds of Ce, Yb and the actinides in our tests, it told rightly whether a magnet has a net moment or is an antiferromagnet in 29 of 41, and gave moments to 30 of 43 that have no magnetic order."}, "notes": ["The moments are spins alone, and a site's is that within a sphere whose radius is about 0.4 of its atom's shortest bond.", "A label such as Pu2 counts that element's sites, in the structure's order.", "The values with spin–orbit coupling rest on a further run, with no atom moved and the spins started along c. All the others leave it out. A small change in an actinide's spin doesn't show that the coupling matters little.", "A partly filled 5f shell has several states in r²SCAN, and a calculation can end in one that is up to 0.1 eV per atom above the lowest, with another gap and another ranking of the magnetic orders. An order of the 5f electrons can distort a crystal far more here than it really does: in our tests it strained a cubic one by 3.5%.", "The moments on plutonium are the spins alone, without the orbital moment, which opposes the spin and is usually as large or larger. The real moments on plutonium, and their order, may be quite different, or they may vanish. With five 5f electrons plutonium's real moment is about 1 μB at most, and with six it is zero, so a larger spin here doesn't mean a larger real moment.", "r²SCAN puts the filled 5f levels of plutonium too high and the empty ones too low, so the real gap may be much wider than r²SCAN's, as it was by 1.5 to 2 eV in our tests of three dioxides.", "With spin–orbit coupling a gap in r²SCAN+rVV10 is usually too narrow, so it needn't be nearer the real one than the gap without."], "caution": "Some of these results are doubtful; see the notes after them.", "values": {"magnetic_order": "ferromagnetic", "kind_of_order_is_decided_in_this_method": false, "net_moment_μB_per_formula_unit": 5.0, "magnetisation_T": 0.5, "site_moments_μB": {"Pu2": 4.63, "Pu1": 4.71}, "with_spin_orbit": {"sizes_of_spin_moments_μB": {"Pu": 4.5}, "net_spin_moment_μB_per_formula_unit": 4.85}, "without_it_on_the_same_k_points": {"sizes_of_spin_moments_μB": {"Pu": 4.67}, "net_spin_moment_μB_per_formula_unit": 5.0}, "list_of_orders": [{"order": "spins opposed in none of the Pu1–Pu2 pairs at 4.27 Å, none of the Pu1–Pu1 pairs at 4.28 Å, all of the Pu2–Pu2 pairs at 4.31 Å, none at 5.43 Å and none of the Pu1–Pu1 pairs at 5.43 Å", "energy_meV_per_magnetic_atom": 0.0}, {"order": "parallel spins", "energy_meV_per_magnetic_atom": 0}, {"order": "spins opposed in none of the Pu1–Pu2 pairs at 4.27 Å, all of the Pu1–Pu1 pairs at 4.28 Å, all of the Pu2–Pu2 pairs at 4.31 Å, none at 5.43 Å and none of the Pu1–Pu1 pairs at 5.43 Å", "energy_meV_per_magnetic_atom": 0.2}, {"order": "spins opposed in all of the Pu1–Pu2 pairs at 4.27 Å, none of the Pu1–Pu1 pairs at 4.28 Å, none of the Pu2–Pu2 pairs at 4.31 Å, none at 5.43 Å and none of the Pu1–Pu1 pairs at 5.43 Å", "energy_meV_per_magnetic_atom": 2.3}]}, "structure": {"cell": {"a": 5.428, "b": 6.764, "c": 13.082, "alpha": 85.1, "beta": 86.17, "gamma": 76.21}, "sites": [["Pu", "2i", 0.1835, 0.2457, 0.4141], ["Pu", "2i", 0.3161, 0.2535, 0.0885], ["H", "2i", 0.0101, 0.5413, 0.1847], ["H", "2i", 0.0838, 0.5208, 0.8232], ["Cl", "2i", 0.0915, 0.0582, 0.2494], ["Cl", "2i", 0.1404, 0.378, 0.608], ["Cl", "2i", 0.2113, 0.6559, 0.9875], ["Cl", "2i", 0.2947, 0.8509, 0.5173], ["Cl", "2i", 0.3481, 0.1158, 0.8948], ["Cl", "2i", 0.462, 0.4032, 0.2579]], "relaxed_in": "r²SCAN+rVV10", "starting_structure": "a calculated one from the Alexandria database"}, "ground_state": {"method": "r²SCAN+rVV10", "program": "dft", "energy_above_hull_meV_per_atom": 56}, "notes_on_the_results": {"notes": ["By their coarse meshes of k-points, the list's energies can be several meV off.", "The crystal's relaxation moved far from the starting structure.", "The crystal's relaxation began in space group P2/c with 20 atoms in the primitive cell, and didn't keep that symmetry.", "The magnetic order is undecided, since the lowest states are too close to rank with confidence. One of them has opposed spins and no net moment, and the values are for another.", "This is the lowest state found from 37 collinear starts. The list's distances and energies, per Pu, are from rougher runs with fewer k-points, on one structure close to the final one. In the rougher runs, an opposed order at +2.8 meV per Pu has a gap in r²SCAN+rVV10 that is 0.11 eV wider than parallel spins'. The list leaves out further states, from +0.8 up.", "The states in the list of orders may have different fillings of the f orbitals, and much of their differences in energy may not be a coupling of the spins.", "Parallel spins gain 283 meV per Pu by a distortion that changes the crystal's symmetry, to which an opposed order led. Much of that gain may come from another filling of the f orbitals, and not from the atoms' moves."]}}